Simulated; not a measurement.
{"formula": "Cr3Rh2Ir3", "space_group": "Immm", "property": "magnetocrystalline anisotropy and orbital moments", "method": {"name": "r²SCAN with spin–orbit coupling, in the projected form, by second variation, summed by tetrahedra", "program": "dft", "known_error": "On 20 ferromagnetic metals in our tests, given their measured structures and orders, it had the measured easy direction for 16 and the anisotropy constant within a factor of two for 10, but another order can reverse its sign. r²SCAN has no unique form for spins that can tilt. On 60 random magnets with small cells, in the DFT code but with smearing, older PAW data and coarser k-meshes, the spin–orbit part in its multicollinear form, which we trust less, differed from the projected form's by a median of 21%, and had the other sign for 6. In the projected form, second variation came within 10% of self-consistent runs for 56 of the 58 of those that had both."}, "notes": ["The anisotropy field is 2K/M, the magnetic hardness is √(K/μ₀M²), and the bound on the energy product is for a coercivity as large as that field.", "With so heavy an element, second variation can be a third off a self-consistent result.", "The anisotropy is for 0 K, and includes the dipolar energy. We haven't tested the orbital moments against measurements.", "The remaining notes are on the crystal's structure and ground state.", "r²SCAN puts the magnetic metals Cr, Fe and Co too low in energy beside many of their compounds, so one that has been made can seem unstable, most of all where that element is among its competing phases.", "r²SCAN can give a metal moments that are too large, or that the real one lacks, and can choose the wrong order.", "r²SCAN's large moments on Cr made several metals' volumes over 5% too large in our tests."], "caution": "The crystal's structure or ground state is in some doubt; see the notes after the results.", "structure": {"cell": {"a": 3.748, "b": 3.8, "c": 15.337}, "sites": [["Cr", "2a", 0, 0, 0], ["Cr", "4j", 0.5, 0, 0.3775], ["Rh", "4i", 0, 0, 0.2514], ["Ir", "2c", 0.5, 0.5, 0], ["Ir", "4j", 0.5, 0, 0.1264]], "relaxed_in": "r²SCAN", "starting_structure": "a calculated one from the Alexandria database"}, "values": {"anisotropy_constant_MJ_per_m3": 7.74, "anisotropy_energy_meV_per_magnetic_atom": 1.8, "easy_axis": "c", "hard_axis": "a", "direction_is_clear_of_the_k_point_error": true, "anisotropy_field_T": 84, "magnetic_hardness_parameter": 13.54, "bound_on_the_energy_product_kJ_per_m3": 11, "spin_magnetisation_T": 0.23, "orbital_moments_μB": {"spins along c": {"Cr1": 0.069, "Cr2": 0.053, "Rh": 0.023, "Ir1": -0.011, "Ir2": 0.064}, "spins along b": {"Cr1": 0.072, "Cr2": 0.046, "Rh": 0.031, "Ir1": 0.034, "Ir2": 0.03}}}, "ground_state": {"method": "r²SCAN", "program": "dft", "energy_above_hull_meV_per_atom": 16, "magnetic_order": "ferrimagnetic", "kind_of_order_is_decided_in_this_method": false}, "notes_on_the_results": {"notes": ["In the calculated order, spins are opposed in all of the Cr1–Cr2 pairs at 2.67 Å and in none of the Cr1–Cr1 pairs at 3.75 Å. An element's sites are numbered as they come in the structure. The real crystal's pattern can be another.", "Spin–orbit coupling is added to the collinear state by second variation. In r²SCAN the spin moments within atomic spheres are Cr1 −2.55, Cr2 2.69, Rh −0.33, Ir2 −0.11 μB. The magnetic atoms are taken to be those of Cr1 and Cr2.", "The easiest direction is c. Spins along b cost 1.76 meV per magnetic atom more, and along a, the hardest, 3.75. The barrier between the first two is K = 7.74 MJ/m³, to within about 0.23 from the k-points and how they are summed.", "In meV per magnetic atom, the energy along b less that along c is made of +1.69 from spin–orbit coupling in second variation with smearing, +0.07 from removing the smearing and −0.01 from the dipolar fields between the atoms (without a sample's shape). Half the change in each element's spin–orbit energy is Cr −0.01, Rh +0.15, Ir +1.48. That splits what two elements cause together equally between them, and would add up to the first part if second order were exact.", "Orbital moments are means over a site's atoms, projected on orthogonalised (Löwdin) atomic orbitals, in second variation, and positive where parallel to the atom's spin.", "The dipolar part is summed over the spin density of the run without spin–orbit coupling. It leaves out each atom's field on itself, taking an atom to be all the points that lie nearest to it.", "In its projected form, r²SCAN sees the spin density only along the direction that is being tested, so a tilt of the spins away from that direction has no exchange field.", "The finest k-mesh has 3,840 points. The directions' energies are summed on it by tetrahedra, which have no smearing but converge more slowly with the k-mesh. The density, the spin and orbital moments and the elements' shares have a Gaussian smearing of 0.1 eV. The PAW data and the cutoff, of 627 eV, are the defaults of the DFT code.", "The remaining notes are on the crystal's structure and ground state.", "The magnetic order is undecided, since the lowest states are too close to rank with confidence."]}, "run_times": {"this_property": ["r²SCAN single point (8 atoms, 480 k-points, spin-polarised): 39 s on 4 vCPUs (Intel Xeon).", "NumPy and SciPy, dipolar sum over the spin density: 4 s on 4 vCPUs (Intel Xeon).", "r²SCAN single point with force-theorem magnetic anisotropy, continued from the converged state (8 atoms, 480 k-points, 3,840-point k-mesh for the non-self-consistent bands, spin-polarised): 8.0 min on 4 vCPUs (Intel Xeon).", "Together these used 35 vCPU-minutes."]}}